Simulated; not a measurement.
{"step": "CH3C(CH)O* + O* → CH3C(C)O* + OH*", "face": "Rh(111)", "about": "Part of a network of reactions for the thermal atomic layer deposition of Rh on itself. The slab was cut from the crystal at rev-vdW-DF2's lattice (a = 3.811 Å), and is 6.6 Å thick, with its lowest 50% of atoms held. In rev-vdW-DF2's tests of this slab with Cl, CO and an adatom, a finer k-mesh than the energies' moved an energy of adsorption by up to 0.01 eV (0.6%), a wider cell (where the site was the same) by 0.04 eV (2.1%), and more held layers by 0.06 eV (3.0%), where the percentages are of those energies' mean size. The clean slab has no moment in rev-vdW-DF2, but r²SCAN+rVV10 has a magnetic state that is 3 meV an atom lower, which isn't used.", "method": "Plane-wave PAW DFT in our DFT code. rev-vdW-DF2 made the structures and vibrations, from starts that learned potentials proposed, and r²SCAN+rVV10, optB88-vdW and RPBE are single points on those structures. optB88-vdW is close kin to rev-vdW-DF2, so their agreement shows little, and RPBE has no dispersion, so it binds large fragments too weakly. A star marks what is adsorbed. Each fragment is alone in its cell on a clean face, where a film that grows is crowded and rough. Energies are electronic, with no zero-point energy unless they say so. The slab is Rh64, with its lowest 32 atoms held, in a cell of 1.01 nm² by 25 Å, with a dipole correction. Its k-mesh is 2×2 shifted for structures and 3×3 shifted for energies, which are extrapolated from a Gaussian smearing of 0.2 eV. Each energy had a search for lower electronic states. rev-vdW-DF2's also tested for a magnet, and the other methods have spin only where it found one. Wavenumbers are with the slab held still, so by the reduced mass the stretch of a bond to one of its atoms is too low, by up to about half where that atom is much the lighter. Reactants and products are each at their lowest found, and apart, from runs that aren't among those timed here. Atoms count as bonded within 1.22 times the sum of their covalent radii plus 0.1 Å, and hollows of different stacking aren't told apart.", "search": "The learned potential PET-MAD began 18 scans and 40 guesses with the bonds half made, and refined the lowest, which it also tried at 24 other places. Another learned potential climbed from 32 copies of the lowest tops. DFT tried 4 of the lowest paths, and a lower one may exist. Moves between sites and conformers are taken to be faster than the step. One calculator jumped between all these structures, which is the likely cause of any warning on its trajectory's energy.", "known_errors": ["Against 15 barriers of small molecules on Ru, Rh, Ir and NiAl, derived from measurements (three are those of functionals that match molecular beams, one of them RPBE), the mean absolute error was 0.41 eV (46% of the mean size) in rev-vdW-DF2, 0.50 (55%) in r²SCAN+rVV10, 0.35 (39%) in optB88-vdW and 0.16 (18%) in RPBE. On average rev-vdW-DF2 put the 7 from the gas 0.56 eV (77%) too low, the 5 splittings on the surface 0.29 eV (31%) too low and the 3 recombinations 0.28 eV (22%) too high. In rev-vdW-DF2, 29 differences between them of over 0.2 eV (0.87 on average) were 58% off, and 86% had the right sign. So rev-vdW-DF2 missed our pass mark (0.2 eV and 25%, with differences under 50% off and 85% right in sign). RPBE met it. Trends between faces are barely tested. No measured case had a halogen, a precursor or a large ligand, or was on Mo or a silicide.", "A random 162 steps were searched again on PET-MAD alone, about three times as hard and from another seed. In rev-vdW-DF2 its top was over 0.1 eV lower (about 14% of a typical barrier) in 24, and that much higher in 11. Only 10 of the lower ones were converged saddles that lead to the products, and those were at most 0.5 eV lower.", "As a test of the program alone, VASP made r²SCAN+rVV10 single points on the same structures for 1099 steps of smaller fragments without spin. Its barriers differed from our DFT code's by a mean 0.004 eV (0.6% of their mean size), and by at most 0.03."], "outcome": "The top is a saddle that was converged on DFT's forces, with a negative curvature along its mode. DFT relaxations from its two sides gave the structures before and after it. Those could stop at 0.05 eV/Å, so either may be a shelf and no true minimum.", "top_above_the_reactants_eV": {"rev-vdW-DF2": 1.48, "r²SCAN+rVV10": 1.53, "optB88-vdW": 1.58, "RPBE": 1.65, "range": "0.17 eV, 11% of their mean size (0.10 eV without RPBE)"}, "reaction_energy_eV": {"rev-vdW-DF2": 0.28, "r²SCAN+rVV10": 0.2, "optB88-vdW": 0.36, "RPBE": 0.46, "range": "0.26 eV, 80% of their mean size (0.16 eV without RPBE)", "signs": "agree"}, "rates": {"about": "By transition-state theory, at kT/h over the highest in free energy of the top and the two sides, with no tunnelling, diffusion or count of equivalent paths. Where two fragments meet, a constant is per site, and is to be multiplied by both coverages. The adsorbate's atoms vibrate harmonically on a rigid slab, with imaginary modes and those under 50 cm⁻¹ raised to that, which understates the entropy of what is loosely bound.", "°C": [200, 300, 400], "forward": {"rev-vdW-DF2_zero_point_change_to_the_top_eV": -0.19, "rev-vdW-DF2_prefactor_over_the_top_at_300_°C_per_s": "5.5e+12", "log10_rate_constant_per_s": {"rev-vdW-DF2": [-1.1, 1.4, 3.1], "r²SCAN+rVV10": [-1.7, 0.9, 2.7], "optB88-vdW": [-2.2, 0.5, 2.4], "RPBE": [-2.9, -0.1, 1.8], "range": [1.8, 1.5, 1.3], "range_without_RPBE": [1.1, 0.9, 0.7]}}, "backward": {"rev-vdW-DF2_zero_point_change_to_the_top_eV": -0.14, "rev-vdW-DF2_prefactor_over_the_top_at_300_°C_per_s": "5.3e+12", "log10_rate_constant_per_s": {"rev-vdW-DF2": [1.5, 3.5, 4.9], "r²SCAN+rVV10": [0.1, 2.3, 3.9], "optB88-vdW": [1.2, 3.3, 4.7], "RPBE": [1.6, 3.5, 4.9], "range": [1.5, 1.2, 1.0], "range_without_RPBE": [1.4, 1.2, 1.0]}}}, "in_rev-vdW-DF2": {"apart": {"CH3C(CH)O*": "C to 2 Rh; O to 1 Rh", "O*": "O to 3 Rh", "CH3C(C)O*": "C to 3 Rh; C to 1 Rh; O to 1 Rh", "OH*": "O to 3 Rh"}, "along_the_path": {"before": {"eV_against_the_top_on_the_structures_mesh": -1.39, "parting_C1–H2_Å": 1.1, "forming_H2–O9_Å": 2.64, "bonded": "C to 2 Rh; O to 1 Rh; O to 3 Rh"}, "top": {"eV_against_the_top_on_the_structures_mesh": 0.0, "parting_C1–H2_Å": 1.43, "forming_H2–O9_Å": 1.3, "bonded": "C to 3 Rh; C to 1 Rh; O to 1 Rh; O to 3 Rh"}, "after": {"eV_against_the_top_on_the_structures_mesh": -0.98, "parting_C1–H2_Å": 3.39, "forming_H2–O9_Å": 0.97, "bonded": "C to 3 Rh; C to 1 Rh; O to 1 Rh; O to 3 Rh"}}, "at_the_top": {"bonds_to_the_slab_Å": {"C1–Rh(s)": [1.96, 2.15, 2.16], "C3–Rh(s)": [2.33], "O8–Rh(s)": [2.1], "O9–Rh(s)": [2.02, 2.14, 2.27]}, "own_bonds_Å": {"C1–C3": 1.46, "C3–C4": 1.5, "C4–H5": 1.1, "C4–H6": 1.1, "C4–H7": 1.1, "C3–O8": 1.31}, "bader_charge_e": -1.11, "bader_charges_e": {"C1": -0.47, "H2": 0.4, "C3": 0.67, "C4": 0.03, "H5": 0.03, "H6": 0.04, "H7": 0.04, "O8": -1.0, "O9": -0.85}, "work_function_eV": {"clean": 5.43, "with_it": 5.1}, "d_band_centre_of_the_bonded_atoms_when_clean_eV": -1.77, "largest_move_of_a_slab_atom_Å": 0.16, "wavenumbers_cm-1": "1694i 84 121 154 171 236 263 281 310 353 447 487 545 608 850 894 966 982 1186 1260 1307 1340 1410 1419 2940 3007 3043", "structure_Å": "C1 0.00 0.00 1.39; H2 -1.36 0.02 1.83; C3 1.20 0.15 2.20; C4 1.27 1.10 3.36; H5 0.49 1.87 3.29; H6 1.14 0.53 4.29; H7 2.26 1.59 3.39; O8 2.15 -0.74 2.11; O9 -2.61 0.03 1.49; Rh(s) 1.33 1.04 0.05; Rh(s) -0.06 -1.39 0.01; Rh(s) -1.36 1.07 0.09; Rh(s) 2.63 -1.32 0.15; Rh(s) -2.77 -1.37 0.05; Rh(s) -4.08 1.01 0.06"}}, "run_times": ["a search for a fragment's poses with the learned potential PET-MAD (72 atoms): 269 s on 16 vCPUs (AMD EPYC).", "a search for a step's saddles with the learned potential PET-MAD (73 atoms): 883 s on 16 vCPUs (AMD EPYC).", "rev-vdW-DF2 search for a saddle and its ends in our DFT code, with the learned potential PET-MAD choosing the steps, 2 runs (73 atoms): 355 to 756 s each on 16 vCPUs (AMD EPYC).", "rev-vdW-DF2 relaxation of a slab in our DFT code (64 atoms): 27 s on 16 vCPUs (AMD EPYC).", "rev-vdW-DF2 single point on a slab in our DFT code, with a search for lower electronic states, 3 runs (64 to 73 atoms): 18 to 282 s each on 16 vCPUs (AMD EPYC).", "r²SCAN+rVV10 single point on a slab in our DFT code, with a search for lower electronic states, 2 runs (64 to 73 atoms): 101 to 171 s each on 16 vCPUs (AMD EPYC).", "optB88-vdW single point on a slab in our DFT code, with a search for lower electronic states, 2 runs (64 to 73 atoms): 40 to 55 s each on 16 vCPUs (AMD EPYC).", "RPBE single point on a slab in our DFT code, with a search for lower electronic states, 2 runs (64 to 73 atoms): 29 to 40 s each on 16 vCPUs (AMD EPYC).", "searches for saddles and their ends with a learned potential, and not DFT (73 atoms): 20 s on one shared H100.", "rev-vdW-DF2 force constants of an adsorbate by finite differences in our DFT code, 2 runs (73 atoms): 412 to 493 s each on 16 vCPUs (AMD EPYC)."]}